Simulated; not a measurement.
{"formula": "Ba3NCl3", "space_group": "C2/m", "property": "band gap", "method": {"name": "HSE06, without phonons or spin–orbit coupling, but for the values that name the coupling", "program": "dft", "known_error": "In our tests on 150 semiconductors to which it gave 1 to 4 eV, HSE06 missed the measured gap by 0.3 eV on average, and was up to about 1 eV too narrow in ionic ones."}, "notes": ["Coordinates of k are in the reciprocal axes of the conventional cell."], "structure": {"cell": {"a": 8.754, "b": 13.369, "c": 7.772, "beta": 100.71}, "sites": [["Ba", "4i", 0.1041, 0, 0.3163], ["Ba", "8j", 0.1962, 0.3539, 0.226], ["N", "4i", 0.1806, 0, 0.6468], ["Cl", "4g", 0, 0.1669, 0], ["Cl", "4h", 0, 0.2512, 0.5], ["Cl", "4i", 0.391, 0, 0.1411]], "relaxed_in": "r²SCAN+rVV10", "starting_structure": "a calculated one from the Alexandria database"}, "values": {"band_gap_eV": 2.62, "gap_type": "indirect", "valence_top_at": "zone-boundary point k = (0, 1, 0.5)", "conduction_bottom_at": "Γ", "least_direct_gap_eV": 2.72, "least_direct_gap_at": "Γ", "band_gap_with_spin_orbit_eV": 2.6}, "ground_state": {"method": "r²SCAN+rVV10", "program": "dft", "energy_above_hull_meV_per_atom": 56, "band_gap_eV": 1.92, "magnetic_order": "none"}, "notes_on_the_results": {"notes": ["The gap with spin–orbit coupling is HSE06's, less the 0.02 eV that the coupling takes from the gap in r²SCAN on this structure."]}, "run_times": {"this_property": ["HSE06 single point with band energies (14 atoms, 3×3×3 k-mesh, bands at 6 k-points): 31 s on 16 vCPUs (Intel Xeon).", "r²SCAN single point (14 atoms, 3×3×3 k-mesh): 13 s on 4 vCPUs (Intel Xeon).", "r²SCAN single point (14 atoms, 96 k-points): 10 s on 16 vCPUs (Intel Xeon).", "r²SCAN single point with band energies (14 atoms, 3×3×3 k-mesh, bands at 44 k-points): 8 s on 16 vCPUs (Intel Xeon).", "r²SCAN single point with band energies (14 atoms, 3×3×3 k-mesh, bands at 10 k-points): 22 s on 4 vCPUs (Intel Xeon).", "r²SCAN+SOC single point with band energies (14 atoms, 3×3×3 k-mesh, with a search for the band edges over many further k-points): 25 s on 16 vCPUs (Intel Xeon).", "Together these used 22 vCPU-minutes.", "Of these, the runs added for a study of the band edges with spin–orbit coupling (methods run: r²SCAN, r²SCAN+SOC) used 14 vCPU-minutes.", "A calculation may also rest on runs that weren't added for it."]}}